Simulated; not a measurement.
{"formula": "RbCrMo2O8", "space_group": "P-3", "property": "effective masses", "method": {"name": "r²SCAN+U without spin–orbit coupling or phonons, as the bare bands' conductivity masses, averaged over each edge's carriers at 300 K", "program": "The DFT code and BoltzTraP2 26.3.1"}, "notes": ["A carrier's mass is the harmonic mean over directions.", "The distance to the next band is the least at one k-point, among the states within 0.1 eV of the edge.", "A density-of-states mass is that of one band with both spins which would hold as many carriers.", "The moments are held in their order, which a real crystal may have lost at 300 K. Another order, even of nearly the same energy, can halve or double a heavy mass.", "Values are capped at 50 mₑ. A heavier mass is only rough, and the interpolation's noise can make it far too light.", "These masses can depend strongly on the U, and with the same U two codes differed by a quarter in one of our tests. Real carriers in such a crystal may hop as small polarons, which are left out.", "The remaining notes are on the crystal's structure and ground state.", "In our tests on oxides, the gap in r²SCAN with a U missed measured ones by 0.5 eV on average, and was about as often too wide as too narrow.", "r²SCAN+U can choose the wrong magnetic order, or give one to a crystal that really has none."], "caution": "Some of these results are doubtful; see the notes after them.", "structure": {"cell": {"a": 5.539, "c": 7.595}, "sites": [["Rb", "1a", 0, 0, 0], ["Cr", "1b", 0, 0, 0.5], ["Mo", "2d", "1/3", "2/3", 0.2776], ["O", "2d", "1/3", "2/3", 0.0507], ["O", "6g", 0.0935, 0.3213, 0.3481]], "relaxed_in": "r²SCAN+U (U = 1 eV on Cr and 2.7 eV on Mo)", "starting_structure": "a calculated one from the Open Quantum Materials Database"}, "values": {"electron_mass_mₑ": 2.4, "electron_masses_by_direction_mₑ": {"in the ab plane": 1.7, "along c": 11}, "electron_density_of_states_mass_mₑ": 2.7, "effective_density_of_conduction_states_at_300_K_per_cm3": 1.1e+20, "conduction_bottom_at": "Γ", "distance_to_the_next_conduction_band_of_its_spin_eV": 0.0, "distance_to_the_conduction_bottom_of_the_other_spin_eV": 0.07, "hole_mass_mₑ": 4.7, "hole_masses_by_direction_mₑ": {"in the ab plane": 3.2, "along c": "over 50"}, "hole_density_of_states_mass_mₑ": 7.0, "effective_density_of_valence_states_at_300_K_per_cm3": 4.7e+20, "valence_top_at": "L", "distance_to_the_next_valence_band_of_its_spin_eV": 0.04, "distance_to_the_valence_top_of_the_other_spin_eV": 1.06}, "ground_state": {"method": "r²SCAN+U", "program": "dft", "energy_above_hull_meV_per_atom": 0, "magnetic_order": "ferromagnetic", "kind_of_order_is_decided_in_this_method": false}, "notes_on_the_results": {"notes": ["Two bands of one spin meet at the conduction bottom, to within 5 meV.", "Holes, whose edge lies at L: 3.18 mₑ in the ab plane and 68 along c, with a harmonic mean of 4.67. Their density-of-states mass, that of one band with both spins which would hold as many carriers as all their valleys do, is 7.02 mₑ. At the edge's own wavevector, the next band of its spin lies 0.17 eV lower. Among the states within 0.1 eV of the edge, that vertical distance falls to about 0.04 eV. The other spin's edge lies about 1.06 eV lower.", "The remaining notes are on the crystal's structure and ground state.", "The crystal's relaxation moved far from the starting structure.", "The magnetic order is undecided, since the lowest states are too close to rank with confidence."], "on_the_method": {"known_error": "We have no test on magnets or on bands as narrow as its holes', whose masses depend strongly on the functional and the U, and whose real carriers often hop as small polarons."}}, "run_times": {"this_property": ["r²SCAN+U single point with band energies, 5 runs (12 atoms, 192 k-points, spin-polarised): from 18 s (bands at 52 k-points) to 69 s (bands at 266 k-points) on 16 vCPUs (Intel Xeon), summing to 2.9 min.", "BoltzTraP2, band interpolation and Boltzmann transport (12 atoms, 7 bands, 575 irreducible k-points): 8 s on 4 vCPUs (AMD EPYC).", "Together these used 47 vCPU-minutes."]}}